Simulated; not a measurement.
{"formula": "CoAlF6", "space_group": "P-1", "property": "effective masses", "method": {"name": "r²SCAN+U without spin–orbit coupling or phonons, as the bare bands' conductivity masses, averaged over each edge's carriers at 300 K", "program": "The DFT code and BoltzTraP2 26.3.1"}, "notes": ["A carrier's mass is the harmonic mean over directions.", "The distance to the next band is the least at one k-point, among the states within 0.1 eV of the edge.", "The moments are held in their order, which a real crystal may have lost at 300 K. Another order, even of nearly the same energy, can halve or double a heavy mass.", "Values are capped at 50 mₑ. A heavier mass is only rough, and the interpolation's noise can make it far too light.", "These masses can depend strongly on the U, and with the same U two codes differed by a quarter in one of our tests. Real carriers in such a crystal may hop as small polarons, which are left out.", "The remaining notes are on the crystal's structure and ground state.", "In our tests on five chlorides and bromides, the gap in r²SCAN with a U was up to 1.5 eV too narrow. We have tested no fluoride, whose gap may be several eV too narrow.", "r²SCAN+U can choose the wrong magnetic order, or give one to a crystal that really has none.", "With a U, an order of the d orbitals can distort a crystal far more than it really does."], "caution": "Some of these results are doubtful; see the notes after them.", "values": {"electron_mass_mₑ": 47, "electron_masses_by_direction_mₑ": {"at 19° from the normal to the bc plane": 22, "at 7° from b": "over 50", "normal to the ab plane": "over 50"}, "electron_density_of_states_mass_mₑ": 27, "effective_density_of_conduction_states_at_300_K_per_cm3": 3.5e+21, "distance_to_the_next_conduction_band_of_its_spin_eV": 0.14, "hole_mass_mₑ": 9.5, "hole_masses_by_direction_mₑ": {"at 7° from b": 5.5, "at 6° from [10−1]": 10, "at 4° from [1−11]": 30}, "hole_density_of_states_mass_mₑ": 11, "effective_density_of_valence_states_at_300_K_per_cm3": 8.7e+20, "distance_to_the_next_valence_band_of_its_spin_eV": 0.28}, "structure": {"cell": {"a": 4.861, "b": 4.887, "c": 5.143, "alpha": 62.29, "beta": 62.01, "gamma": 60.69}, "sites": [["Co", "1a", 0, 0, 0], ["Al", "1h", 0.5, 0.5, 0.5], ["F", "2i", 0.1449, 0.3663, 0.7462], ["F", "2i", 0.2538, 0.8494, 0.2623], ["F", "2i", 0.3744, 0.7408, 0.74]], "relaxed_in": "r²SCAN+U (U = 2.3 eV on Co)", "starting_structure": "a calculated one from the Alexandria database"}, "ground_state": {"method": "r²SCAN+U", "program": "dft", "energy_above_hull_meV_per_atom": 21, "magnetic_order": "antiferromagnetic"}, "notes_on_the_results": {"notes": ["Electrons: 22.5 mₑ at 19° from the normal to the bc plane, 53 at 7° from b and 7700 normal to the ab plane, with a harmonic mean of 47.3. Their density-of-states mass, with all bands and valleys, is 26.7 mₑ. At the edge's own wavevector, the next band of its spin lies 0.19 eV higher. Among the states within 0.1 eV of the edge, that vertical distance falls to about 0.14 eV.", "The gap of these bands, 2.32 eV, is well under HSE06's, 3.97, but HSE06 can overstate the gaps of such compounds, so either may be the nearer.", "The magnetic cell is twice as large as the crystal's primitive cell. That folds the bands, so the next band can be the same one, brought from another wavevector.", "The remaining notes are on the crystal's structure and ground state.", "The crystal's relaxation began in space group R-3 with 8 atoms in the primitive cell, and didn't keep that symmetry."], "on_the_method": {"known_error": "We have no test on magnets or on bands as narrow as its electrons' and holes', whose masses depend strongly on the functional and the U, and whose real carriers often hop as small polarons."}}, "run_times": {"this_property": ["r²SCAN+U single point with band energies, 4 runs (16 atoms, 224 k-points, spin-polarised): from 16 s (bands at 320 k-points) to 28 s (bands at 298 k-points) on 16 vCPUs, summing to 90 s.", "BoltzTraP2, band interpolation and Boltzmann transport (16 atoms, 10 bands, 439 irreducible k-points): 8 s on 4 vCPUs (AMD EPYC).", "Together these used 25 vCPU-minutes."]}}